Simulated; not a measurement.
{"formula": "Ca2Al2Hf2O9", "space_group": "Pbcn", "property": "point defect", "of": {"defect": "F on O's site", "site": ["O", "8d", 0.0125, 0.2318, 0.9266]}, "method": {"name": "r²SCAN supercell at one k-point, searched from several starting structures in PBEsol, relaxed in VASP, given its energies by single points in our DFT code, corrected for its size, and set against HSE06's band edges", "program": "VASP 6.6.1 for the supercells' structures, with our DFT code for their energies, our DFT code for the band edges and the permittivity, and pydefect 0.10.1 for the correction", "known_error": "Twenty donors' levels were 0.15 eV from measured ones on average, but the seven deeper than 0.1 eV were 0.4 off and the worst 1.4; formation energies were 0.5 eV off for Schottky and Frenkel pairs, nearly all in halides, and a like calculation of neutral oxygen vacancies was 0.8 eV off. All those tests but the oxygen vacancies' had VASP's energies for the supercells, and not our DFT code's. The cells weren't relaxed again in our DFT code, which would usually change the energies only slightly. A capture's relaxation and emission peak are more sensitive to that."}, "notes": ["The remaining notes are on the crystal's structure and ground state.", "The gap in r²SCAN is typically 20 to 30% too narrow, by our tests."], "caution": "Some of these results are doubtful; see the notes after them.", "structure": {"cell": {"a": 9.074, "b": 5.53, "c": 14.904}, "sites": [["Ca", "8d", 0.0643, 0.1392, 0.1442], ["Al", "8d", 0.1586, 0.3073, 0.528], ["Hf", "8d", 0.1537, 0.3587, 0.8326], ["O", "4c", 0, 0.4816, 0.25], ["O", "8d", 0.0125, 0.2318, 0.9266], ["O", "8d", 0.1636, 0.3108, 0.4095], ["O", "8d", 0.1645, 0.0309, 0.7724], ["O", "8d", 0.2279, 0.4227, 0.0723]], "relaxed_in": "r²SCAN", "starting_structure": "a guess, made by putting other elements into another crystal's structure, and relaxing or resizing it with learned potentials"}, "values": {"host_band_gap_eV": 6.84, "stable_charges": [1, 0, -1], "further_charges_may_be_stable": true, "transition_levels": [{"charges": "+1/0", "above_valence_band_eV": 5.54, "below_conduction_band_eV": 1.3, "kind": "electron localised at the defect"}, {"charges": "0/-1", "above_valence_band_eV": null, "below_conduction_band_eV": null}], "formation_energy_with_fermi_level_at_valence_band_top_eV": {"+1": -3.68, "0": 1.86, "-1": 7.83}, "formation_energy_with_fermi_level_in_mid_gap_eV": -0.25, "growth_for_these_energies": {"favours_the_defect": "most", "chemical_potentials_from_elements_at_0_K_eV": {"F": -5.53, "O": -5.28}, "in_equilibrium_with": ["solid Al₂O₃ from the Materials Project", "solid HfAl₂ from the Materials Project", "solid CaF₂ from the Materials Project", "solid HfO₂ from the Materials Project"]}, "unpaired_electrons": {"+1": 0, "0": 1, "-1": 0}, "capture_of_a_carrier": {"charge_before": 0, "captures": "hole", "zero_phonon_line_eV": 5.54, "relaxation_energy_eV": 1.3, "mean_phonon_energy_meV": 68, "huang_rhys_factor": 19.2, "classical_barrier_to_nonradiative_capture_eV": 3.47, "emission_peak_if_radiative_eV": 4.24, "emission_width_at_300_K_eV": 0.75}}, "ground_state": {"method": "r²SCAN", "program": "our DFT code", "energy_above_hull_meV_per_atom": 0, "magnetic_order": "none"}, "notes_on_the_results": {"notes": ["Charges from +1 to −3 were calculated, in a supercell of 120 atoms whose images lie 10.6 Å apart. There, at one mean-value k-point, away from Γ, VASP relaxed 22 defect structures with PBEsol, and then, with r²SCAN, the best at each charge that the defect held. A relaxation stops, often at its first step in the second functional, once it is predicted to gain under 4 meV more in the first or 8 meV in the second, and that gain is counted. One that runs out of steps may have up to 50 meV left. The size correction (after Kumagai and Oba) uses a static permittivity of 10.1 to 13.8 by axis. Of three sites it is on the one that is lowest at a charge of +1, by 0.02 and 0.48 eV in PBEsol. Its other charges were started only there, and on another site its levels may differ. Of the five sites that O has, only three were calculated.", "Aligned by the mean electrostatic potential, HSE06's valence-band top lies 0.75 eV below r²SCAN's, and its conduction-band bottom 0.37 eV above r²SCAN's, whose gap is 5.72 eV with the supercell's settings. These values leave out spin–orbit coupling, which hardly changes the ground state's gap. Unless it is said below, a deep level stays put while those edges move, so its depth changes by that edge's shift.", "The formation energies and levels are from single points in our DFT code with r²SCAN, at the same k-point, on the structures that VASP relaxed: the perfect cell's and the defect's at charges of +1, 0, −1, −2 and −3, and also as the trapped electron distorts it. The elements' energies are our DFT code's too, as the chemical potentials are. The structures, the spins, the orbitals that decide which states count and the relaxation that follows a capture are VASP's. So are r²SCAN's own gap and band edges above, and the energy by which the perfect crystal traps a carrier, which therefore compares only roughly with the energies here.", "At the level (+1/0) the electron is localised on a single Hf (one with 1 F and 5 O neighbours). Its energy is taken from the orbital that it fills, in the distorted cell with that orbital empty, since r²SCAN would spread it out, and moves with the conduction-band bottom from r²SCAN to HSE06. The level (0/−1) isn't settled, since if the localised electron comes out too deep, it comes out too near the conduction band. The crossing (+1/−1) doesn't depend on that, and lies 5.75 eV above the valence-band top.", "At a charge of +1, it has 1 Al at 1.80 Å, 1 Hf at 2.24 Å and 1 Ca at 2.60 Å, where O had 1 Al at 1.74 Å, 1 Hf at 2.02 Å and 1 Ca at 2.41 Å. At a charge of −1, it has 1 Al at 1.99 Å and 2 Ca at 2.39 Å, where O had 1 Al at 1.74 Å, 1 Hf at 2.02 Å and 1 Ca at 2.41 Å (of which 1 Hf is now 3.11 Å away), and lies 1.3 Å off the site. At a charge of −2, with one unpaired electron and 50% of the atoms' spin on one Hf, it has 2 Al at 2.03 to 2.48 Å, 2 Ca at 2.36 to 2.40 Å and 1 Hf at 2.92 Å, where O had 1 Al at 1.74 Å, 1 Hf at 2.02 Å and 1 Ca at 2.41 Å, and lies 1.3 Å off the site. At a charge of −3, it has 2 Al at 2.07 to 2.52 Å, 2 Ca at 2.32 to 2.48 Å and 1 Hf at 2.74 Å, where O had 1 Al at 1.74 Å, 1 Hf at 2.02 Å and 1 Ca at 2.41 Å, and lies 1.2 Å off the site. At a charge of 0 the defect has the localised electron. 53% of its orbital is on one Hf, with 21% on another Hf nearby. The first Hf's 5 bonds to O, of 1.97 to 2.19 Å, change by between −0.02 and +0.10 Å, and its bond to F, of 2.24 Å, lengthens by 0.07 Å.", "At a charge of 0 the defect can capture a hole from the valence-band top, which frees 5.54 eV. The atoms then move, by 2.8 amu^½ Å in mass-weighted distance, and give 1.30 eV to phonons, so the emission peaks at 4.24 eV. Of that relaxation, 0.32 eV is the correction for the cell's size, mostly for the ions' polarisation beyond it. The motion and its forces are only those within the cell. By the forces that set off that motion, the phonons' mean energy is 68 meV, and so the Huang–Rhys factor is 19. That makes the band 0.70 eV wide at half its height in the cold, and 0.75 eV at 300 K. The two states' parabolas cross 3.5 eV up, which is the classical barrier to capture without light. Any error in HSE06's gap passes into these energies. Stiff modes rule the phonons' mean energy, so the Huang–Rhys factor is a lower bound. The hole is taken from its band's edge, though by this method it first traps itself in this crystal, by 0.85 eV, which would lower the zero-phonon line by as much. In our tests in GaN, this method's emission peaks were 0.15 to 0.9 eV too low.", "A charge more negative than −1 would be unusual for this defect, and isn't counted. Its last electrons may be trapped on the host's atoms beside it. By this method an electron also traps itself in the perfect crystal, by 0.68 eV, so no more than the rest of its depth binds it to the defect. Whether a charge more negative than −1 is stable isn't known, since that turns on an energy that this method can't give.", "These numbers aren't settled, and are only for information. With the Fermi level at the valence-band top, the formation energy came out at 14.09 eV at a charge of −2 and 20.53 eV at −3. Counted from the valence-band top, the runs put the level (0/−1) at 5.96 eV, the level (−1/−2) at 6.26 eV and the level (−2/−3) at 6.44 eV.", "F₂ and O₂ are taken as no richer than at 1000 K and 1 bar, and all else is at 0 K. With the Fermi level less than 3.68 eV above the valence-band top its energy is below zero, so it would form until it had pushed the Fermi level back.", "The charge 0 is stable by only 0.21 eV, which is within this method's error, so it may not be stable at all. Only the nearest neighbours are listed, so longer bonds may be left out. HSE06 often makes so wide a gap too narrow, by a few tenths of an eV or, in the widest, by over 2 eV, so levels may lie further from one edge or both than is given, and one just inside the true gap may be missed. The edges' error also passes into the formation energies of charged states, and of those with a shallow or localised carrier."]}, "run_times": {"this_property": ["Our DFT code, HSE06 single point with band energies (60 atoms, 8 k-points, bands at 2 k-points): 2.5 min on 32 vCPUs (AMD EPYC).", "Our DFT code, r²SCAN single point with band energies (60 atoms, 30 k-points, bands at 4 k-points): 24 s on 16 vCPUs (Intel Xeon).", "Our DFT code, r²SCAN DFPT Γ-point phonons, permittivity and Born charges with their ground state (60 atoms, 12 k-points, further k-points of its own for the field's response): 6.5 min on 16 vCPUs (Intel Xeon).", "pydefect, finite-size charge corrections, 31 runs: 2 to 6 s each on 4 vCPUs, summing to 84 s.", "Our DFT code, r²SCAN single point, 7 runs (120 atoms, 1 k-point): from 2.1 min (spin-polarised) to 6.7 min (spin-polarised, charged cell) on 4 vCPUs (Intel Xeon), summing to 23 min.", "Our DFT code, r²SCAN single point with band energies (60 atoms, 30 k-points, bands at 12 k-points): 1.9 min on 4 vCPUs (Intel Xeon).", "Its runs, timed or not, include those on the perfect crystal, and any on an element, but not those behind its hull of competing phases."]}}